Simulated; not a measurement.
{"material": "amorphous SiO₂/largely crystalline HfO₂ with an oxide layer of 75% Tm and 25% Po", "family": "dipole layers between amorphous silica and largely crystalline hafnia", "design": {"dopant": "Po", "codopant": "Tm", "share": 75}, "added_cations_1e14_per_cm2": {"Po": 1.81, "Tm": 5.44}, "method": "Learned potentials made this structure. NEP89 quenched the two films, and PET-MAD relaxed them, and then, with every mass set to 25 u, melted the middle of the stack at 5000 K, held it at 3200 K for 4.5 ps, cooled it to 1400 K in 9 ps and then to 100 K, and relaxed it. r²SCAN in our DFT code at 500 eV (PAW, Γ point, dipole correction) then relaxed it for up to 12 steps, towards 0.12 eV/Å. Atoms tagged 0 stayed where the potentials put them, and those tagged 2 moved as one body. The undoped stacks' and crystalline oxides' values were calculated beforehand in our DFT code, with the same PAW files. A threshold shift is the vacuum step of a blank, which is the same stack with a layer of HfO₂, less this stack's. The learned potential is poor for open 4f shells, so it melted Lu in place of Tm, and only the DFT relaxation tells the two apart. There Tm is trivalent, with its 4f electrons held in the core, so their levels are left out of the gap.", "check_against_measurements": {"summary": "This method missed its check against measured shifts twice. At first, against the stack with no layer, only three of La, Al, Y, Mg and Sc had the right sign, where four were asked. The blank was brought in after that, and Ti, Ta, Sr and three lanthanides were tried, the last with Y standing in for them in the melt. Differences between layers were then 0.32 V off (root mean square), where 0.25 was allowed and predicting no change gives 0.44. Against the blank, ten of the 11 shifts were too negative, and two of the three measured as positive weren't reproduced. The most negative shift was about twice the largest reported for it, and for the four new elements with negative measured shifts, differences were no better than predicting none. So the check supports a large change's direction, and not its size. Most measured doses are unknown, and two values are inferred from abstracts. The other elements, and the gap, thickness and energy, are unchecked.", "properties": {"threshold shift": {"bar": "missed, with differences between layers 0.32 V off, where 0.25 was allowed and predicting no change gives 0.44, and two of three measured positive shifts not reproduced", "least_change_taken_as_resolved": "0.75 V"}}}, "limits": "There is no silicon channel, gate metal or fixed charge, and the layer was put at the interface by hand. The potentials have no explicit long-range electrostatics. PET-MAD's energies favour large dipoles more than r²SCAN's do, so it probably exaggerates differences between layers. The slab's free faces can set its gap. The melt's height is fixed by an assumed volume for each oxide, which the added thickness mostly repeats.", "caution": "Some of these results are doubtful; see the notes after them.", "zero_of_the_shifts": "The blank only adds HfO₂ to HfO₂, which should shift nothing, yet its vacuum step lies 0.26 ± 0.05 V from that of the stack with no layer, for an unknown cause. So the zero of these shifts is unsure by about that much, and those from the blank were mostly more negative than the measured ones.", "cells": 125, "threshold_shift_V": {"mean": -0.529, "standard_error": 0.073}, "added_thickness_angstrom": {"mean": 2.666, "standard_error": 0.021}, "slab_gap_r2SCAN_plus_HSE06_opening_eV": {"mean": 4.046, "standard_error": 0.063}, "energy_per_cation_from_crystalline_oxide_eV": {"mean": 0.044, "standard_error": 0.029}, "single_cells_shifts_V": [-0.66, -0.16, -0.85, -1.39, -1.31, 0.11, 0.22, -0.59, -2.51, 0.06, -1.0, -1.08, 0.03, 0.09, -0.01, -0.01, -1.33, 0.12, 0.96, -0.43, -1.38, 0.04, -0.75, -0.86, -1.04, -0.79, -2.27, -1.33, -0.95, -1.13, -0.77, -1.38, -1.91, -0.97, -0.39, 0.65, -0.35, -0.17, -0.81, -0.99, 0.03, -0.88, 0.61, -1.09, 0.29, 1.24, -0.59, -0.04, -0.29, 0.26, 0.51, 0.88, 0.45, 0.17, -0.3, 0.28, 0.11, -0.09, -0.14, -0.43, -0.35, -0.18, 0.56, -0.35, -0.31, -2.29, 0.19, -0.48, -1.73, -0.79, -0.4, 0.46, -0.25, -1.94, -0.79, -0.21, 0.55, -0.59, -2.07, -1.33, 0.71, -1.12, -0.96, -0.88, 0.04, 0.69, 0.22, -1.05, -1.0, 1.28, -0.42, -1.58, 0.16, -1.96, -0.69, -0.89, -2.8, -1.36, -0.32, 0.32, -0.66, -0.59, -1.52, -0.64, -0.46, -2.42, -1.18, -0.13, 0.31, -1.86, -1.13, -0.33, -0.67, -1.37, -1.27, -0.9, -0.29, -0.79, 0.5, 1.01, -0.18, 0.55, -0.58, -0.19, -1.12], "report": "Means over 125 cells, each ± its standard error. Learned potentials melted, quenched and relaxed them, and r²SCAN relaxed their middles further.\nLeft out: 2 because the gap was under 0.2 eV; 1 because an atom of the melt reached an outer face.\nThreshold shift from the blank: −0.53 ± 0.07 V. Single cells scatter by 0.82 V, with quartiles of −1.04, −0.46 and +0.04 V.\nThat is a dipole of −0.19 ± 0.03 D for each added cation, counted positive where the hafnia's side is positive.\nFrom the stack with no layer, the shift would be −0.26 ± 0.08 V. The check against measurements didn't settle which zero is better.\nFormal ionic charges on the same atoms, with no electronic screening, would give −3.51 ± 0.40 V from the blank.\nIn 4 of the cells, HSE06 at fixed atoms moves the shift by −0.03 ± 0.01 V. That isn't included.\nNo measured shift was compared for Po.\nNo measured shift was compared for Tm.\nPo: effective coordination number 3.6, with Po–O bonds of 2.07 Å. Of its oxygens, 40% also bind Si and 43% Hf. Its depths have a standard deviation of 2.3 Å.\nTm: effective coordination number 5.3, with Tm–O bonds of 2.21 Å. Of its oxygens, 45% also bind Si and 59% Hf. Its depths have a standard deviation of 2.1 Å.\nAgainst the stack with no layer, Si–O–Si bridges change by −3.5 ± 0.2 a cell, and oxygens on just one Si by +7.2 ± 0.4. Against the blank, whose HfO₂ itself opens about two bridges, they change by −1.5 ± 0.2 and +3.2 ± 0.4.\nThickness added to the stack with no layer: +2.67 ± 0.02 Å. The melt was held 2.72 Å taller, by an assumed 37.5 Å³ for each added cation with its oxygen, so this thickness mostly repeats an input.\nGap of the whole slab: 4.05 ± 0.06 eV, against 5.10 in the blank. It is r²SCAN's mean of 3.07 eV, plus the 0.98 eV that HSE06 adds in 4 of the cells.\nIn r²SCAN the highest filled state lies 94% on O, with 37% in the two unmelted outer layers. In r²SCAN the lowest empty state lies 47% on O, 42% on Po, 7% on Hf, with 7% in the two unmelted outer layers. A state's shares are as our DFT code divides it among the atoms, and another division would give other shares.\nEnergy to take in a cation from PoO₂ (space group 225, relaxed in r²SCAN in VASP) and Tm₂O₃ (space group 206, relaxed in r²SCAN in VASP): +0.04 ± 0.03 eV. It includes what the fast quench leaves in the glass.\nThe learned potential is poor for open 4f shells, so it melted Lu in place of Tm, and only the DFT relaxation tells the two apart. There Tm is trivalent, with its 4f electrons held in the core, so their levels are left out of the gap.\nr²SCAN's root mean square force on the melted atoms was 0.31 eV/Å before it relaxed them. The largest force left in a cell has a median of 0.10 eV/Å, and is at most 1.36.", "notes_on_the_results": {"known_limit": "Where our DFT code holds a lanthanide's 4f shell in the core, it uses pslibrary's PAW files with an added f projector. That projector was set by agreement with VASP, so a repeat in VASP isn't wholly independent. "}, "run_times": ["melt and quench of 2 cells with the learned potential PET-MAD, 64 runs (165 atoms): 2,279 to 7,648 s each on 4 vCPUs (AMD EPYC, Intel Xeon).", "r²SCAN relaxation in our DFT code, 127 runs (165 atoms): 363 to 1,879 s each on 16 vCPUs (AMD EPYC, Intel Xeon).", "HSE06 single point in our DFT code, 4 runs (165 atoms): 775 to 1,304 s each on 16 vCPUs (AMD EPYC, Intel Xeon)."]}